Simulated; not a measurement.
{"formula": "SrAg4Ga", "space_group": "Cmmm", "property": "plasma frequency and Fermi velocity", "method": {"name": "r²SCAN", "program": "The DFT code and BoltzTraP2 26.3.1", "known_error": "In our tests on 28 metals, its plasma frequencies missed the measured ones by 13% in the median and were mostly too high, most of all in the magnets Fe and FeSn, at 1.7 and 2.6 times the measured."}, "notes": ["BoltzTraP2 interpolated the bands from 696 irreducible k-points. The sums over the Fermi surface are at 300 K, without spin–orbit coupling. The plasma frequency is Drude's, unscreened. All electrons are taken to have one mean free path λ, which isn't calculated. Correlations that make electrons heavier are left out."], "values": {"plasma_frequency_eV": 6.26, "rms_fermi_velocity_1e5_m_per_s": 9.64, "resistivity_times_mean_free_path_1e-16_ohm_m2": 12.9, "lowest_plasma_frequency_eV": 4.83, "highest_plasma_frequency_eV": 7.1, "resistivity_times_mean_free_path_along_best_axis_1e-16_ohm_m2": 10.3, "resistivity_times_mean_free_path_along_worst_axis_1e-16_ohm_m2": 20.0}, "structure": {"cell": {"a": 5.828, "b": 9.49, "c": 4.562}, "sites": [["Sr", "2a", 0, 0, 0], ["Ag", "4f", 0.25, 0.25, 0.5], ["Ag", "4i", 0, 0.3445, 0], ["Ga", "2c", 0.5, 0, 0.5]], "relaxed_in": "r²SCAN", "starting_structure": "a calculated one, made by putting other elements into a structure from the Materials Project or the Crystallography Open Database and relaxing it with the learned potential PET-OMat"}, "ground_state": {"method": "r²SCAN", "program": "dft", "energy_above_hull_meV_per_atom": 17, "magnetic_order": "none"}, "notes_on_the_results": {"notes": ["The plasma frequency is 7.10 eV along c, 6.63 along b and 4.83 along a, with a root mean square of 6.26. On their own k-mesh, these sums have 0.34 states per eV and atom at the Fermi level.", "The resistivity times λ is 10.3 × 10⁻¹⁶ Ω m² along c, 11.6 along b and 20.0 along a, with a harmonic mean of 12.9."]}, "run_times": {"this_property": ["r²SCAN single point with band energies (6 atoms, 360 k-points, bands at 106 k-points): 20 s on 4 vCPUs (AMD EPYC).", "r²SCAN single point with band energies, 4 runs (6 atoms, 360 k-points): from 9 s (bands at 283 k-points) to 13 s (bands at 320 k-points) on 16 vCPUs (AMD EPYC), summing to 43 s.", "BoltzTraP2, band interpolation and Boltzmann transport, 3 runs (6 atoms, 3 bands): from 8 s (106 irreducible k-points) to 9 s (696 irreducible k-points) on 4 vCPUs (Intel Xeon), summing to 25 s.", "Together these used 14 vCPU-minutes."]}}